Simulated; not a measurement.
{"formula": "Y6GaSe5", "space_group": "C2/m", "property": "electric field gradients and quadrupole couplings", "method": {"name": "r²SCAN", "program": "dft", "known_error": "In our tests on 74 crystals, 83 quadrupole couplings of various elements lay typically 10% from the measured ones, and within 25% four times in five, though small ones can be far off."}, "notes": ["The gradients are for atoms at rest. Vzz is the tensor's principal value of largest size. A coupling is the size of eQVzz/h, for the isotope's tabulated quadrupole moment Q (Stone, IAEA, INDC(NDS)-0833, 2021). A site's number counts its element's sites in the structure's order."], "caution": "Some of these results are doubtful; see the notes after them.", "values": {"sites": {"Y1": {"Vzz_1e21_V_per_m2": -4.73, "asymmetry": 0.04}, "Y2": {"Vzz_1e21_V_per_m2": -4.8, "asymmetry": 0.04}, "Ga": {"Vzz_1e21_V_per_m2": 0.37, "asymmetry": 0.15, "Vzz_axis": "along b", "isotope": "69Ga", "quadrupole_coupling_size_MHz": 1.53, "highest_NQR_line_MHz": 0.768}, "Se1": {"Vzz_1e21_V_per_m2": 3.72, "asymmetry": 0.58}, "Se2": {"Vzz_1e21_V_per_m2": 1.2, "asymmetry": 0.03}, "Se3": {"Vzz_1e21_V_per_m2": -2.2, "asymmetry": 0.02}}}, "structure": {"cell": {"a": 7.109, "b": 12.307, "c": 7.104, "beta": 109.43}, "sites": [["Y", "4i", 0.241, 0, 0.7565], ["Y", "8j", 0.2418, 0.1612, 0.2423], ["Ga", "2a", 0, 0, 0], ["Se", "2d", 0, 0.5, 0.5], ["Se", "4g", 0, 0.3339, 0], ["Se", "4h", 0, 0.1705, 0.5]], "relaxed_in": "r²SCAN", "starting_structure": "a calculated one from the Alexandria database"}, "ground_state": {"method": "r²SCAN", "program": "dft", "energy_above_hull_meV_per_atom": 0, "magnetic_order": "none"}, "notes_on_the_results": {"notes": ["At Ga, a coarser mesh of k-points changes the gradient by 17%.", "By Löwdin's projections, Ga's p orbital along the axis of Vzz holds 0.95 electrons, and the two across it 0.96 each on average. These counts move charge from anions to cations, so they compare only between sites with like neighbours, and to about 0.03 electron. In our tests an imbalance of under 0.2 electron followed the gradient poorly.", "At Y1, Y2, Se1, Se2 and Se3, a coarser mesh of k-points may change the gradient by up to a quarter, or by 0.04 × 10²¹ V/m² where it is small."]}, "run_times": {"this_property": ["r²SCAN single point with electric field gradients, 2 runs (12 atoms): 15 s (288 k-points) and 29 s (9×9×9 k-mesh) on 16 vCPUs (AMD EPYC).", "r²SCAN single point (12 atoms, 288 k-points): 23 s on 16 vCPUs (AMD EPYC).", "Together these used 18 vCPU-minutes."]}}